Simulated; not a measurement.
{"formula": "Ca3Ir2Sn4", "space_group": "C2/m", "property": "Mössbauer parameters", "of": {"nucleus": "193Ir"}, "method": {"name": "r²SCAN", "program": "dft", "known_error": "These runs use's own PAW data, which differ from the ground state's."}, "notes": ["Spin–orbit coupling is left out, which can move the gradients at and beside Ir and Sn. In our tests it moved some heavy elements' by next to nothing, and Bi's in Bi₂Se₃ by over half."], "caution": "The crystal's structure or ground state is in some doubt; see the notes after the results.", "structure": {"cell": {"a": 11.154, "b": 4.681, "c": 9.1, "beta": 108.85}, "sites": [["Ca", "2a", 0, 0, 0], ["Ca", "4i", 0.3804, 0, 0.3138], ["Ir", "4i", 0.3381, 0, 0.6744], ["Sn", "4i", 0.1199, 0, 0.4252], ["Sn", "4i", 0.2844, 0, 0.9265]], "relaxed_in": "r²SCAN", "starting_structure": "a calculated one from the Alexandria database"}, "values": {"sites": {"Ir": {"isomer_shift_mm_per_s": 0.03, "quadrupole_splitting_mm_per_s": 2.73, "Vzz_1e21_V_per_m2": 17.5, "asymmetry": 0.26, "Vzz_axis": "towards a neighbouring Sn"}}}, "ground_state": {"method": "r²SCAN", "program": "dft", "energy_above_hull_meV_per_atom": 75, "magnetic_order": "none"}, "notes_on_the_results": {"notes": ["The parameters are for atoms at rest. Velocities are for the γ ray of 73 keV. The splitting has the sign of eQVzz, for the ground level's tabulated quadrupole moment Q of +751 mb (Stone, IAEA, INDC(NDS)-0833, 2021).", "By Löwdin's projections in the DFT code, Ir's d orbitals hold 8.28 electrons, and dxy + dx²−y² − (dxz + dyz)/2 − dz² is −0.05, with z along the axis of Vzz. These counts move charge from anions to cations, so they compare only between sites with like neighbours, and to about 0.03 electron. A positive imbalance makes Vzz more positive, but uneven p orbitals, which aren't counted, often outweigh it.", "The isomer shift is against Ir metal, from the density at the nucleus by a straight line that is fitted to the measured shifts of 7 sites. So few sites make the known error itself unsure, and five of them are complex ions, which we calculated in salts of our own choice.", "The remaining notes are on the crystal's structure and ground state.", "Started from a learned potential's guess instead, DFT relaxes the crystal into another form, with space group C2/m and 22.79 Å³ per atom, which is 20 meV per atom lower, and which the energy above the hull doesn't count."]}, "run_times": {"this_property": ["r²SCAN single point with electric field gradients (9 atoms, 1,920 k-points): 2.2 min on 16 vCPUs (Intel Xeon).", "r²SCAN single point with electric field gradients on a coarser k-mesh as a check (9 atoms, 972 k-points): 4.5 min on 4 vCPUs (Intel Xeon).", "r²SCAN single point (9 atoms, 480 k-points): 15 s on 16 vCPUs (AMD EPYC).", "Together these used 58 vCPU-minutes."]}}